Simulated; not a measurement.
{"material": "amorphous Ni₈₂P₁₈", "nominal_atomic_percent": {"Ni": 82.0, "P": 18.0}, "how_its_cells_were_made": "The learned potential PET-MAD-S 1.6 cooled 6 melts of about 100 atoms (starting temperature 1400 to 1800 K) at 16 to 19 K/ps, with its pressure corrected to DFT's, to 45% of their starting temperature, and then to 300 K in a few ps. VASP, in r²SCAN at one k-point, with collinear spin from a ferromagnetic start, then relaxed each glass's atoms and volume at 0 K. So fast a quench leaves more disorder than a real glass has, and the composition may really crystallise or unmix.", "cell": "Number 3 of 6. One cell's values scatter about the glass's.", "atoms_in_the_cell": {"Ni": 82, "P": 18}, "structure": {"method": "A learned potential's quench, relaxed in r²SCAN by VASP.", "cubic_cell_side_angstrom": 10.265, "positions_angstrom": {"Ni": [[3.76, 5.46, 3.47], [1.92, 8.2, 0.1], [0.4, 5.49, 5.26], [4.82, 0.01, 7.14], [5.34, 6.28, 6.36], [2.69, 1.61, 9.6], [0.24, 10.09, 2.97], [7.93, 3.94, 4.51], [2.51, 1.09, 7.1], [4.41, 2.5, 8.07], [7.19, 1.18, 0.78], [6.69, 8.33, 8.15], [9.79, 6.92, 7.26], [1.57, 0.31, 1.02], [7.06, 5.4, 10.22], [4.36, 7.69, 8.1], [7.63, 2.43, 2.68], [2.02, 5.51, 1.54], [3.28, 8.65, 6.2], [6.98, 8.48, 3.92], [1.06, 4.87, 7.66], [3.41, 9.96, 2.92], [9.26, 5.03, 9.07], [3.54, 7.5, 1.83], [5.83, 9.51, 1.86], [10.12, 3.13, 5.01], [6.75, 0.54, 8.58], [9.86, 9.28, 0.44], [1.0, 1.0, 5.15], [4.32, 2.2, 5.54], [2.77, 2.04, 3.6], [3.79, 9.69, 0.56], [5.48, 3.75, 3.59], [3.41, 6.3, 9.92], [7.48, 4.88, 2.29], [5.17, 5.55, 1.53], [0.91, 6.15, 9.76], [2.93, 9.55, 8.59], [2.22, 3.52, 5.86], [0.29, 2.14, 7.25], [1.75, 9.06, 4.44], [2.36, 4.18, 9.88], [3.66, 4.92, 7.69], [9.64, 1.46, 1.42], [8.46, 3.37, 0.46], [8.6, 6.46, 4.02], [6.58, 1.97, 4.8], [8.71, 7.3, 9.57], [0.77, 0.26, 8.98], [5.03, 1.49, 10.24], [7.69, 7.66, 6.09], [9.96, 7.78, 2.42], [6.79, 3.0, 8.88], [5.22, 1.58, 2.62], [6.06, 3.93, 6.42], [8.87, 9.33, 8.0], [2.02, 7.22, 7.88], [3.75, 3.63, 1.76], [9.57, 8.74, 4.96], [8.87, 1.1, 9.44], [7.48, 9.23, 10.25], [4.38, 7.71, 4.25], [9.07, 4.46, 6.73], [8.33, 9.66, 2.2], [9.62, 3.74, 2.6], [1.84, 6.87, 3.61], [8.22, 2.16, 6.6], [4.75, 4.16, 9.77], [9.4, 5.69, 1.08], [5.56, 7.63, 0.11], [6.17, 5.98, 4.01], [8.87, 1.0, 4.29], [2.84, 6.11, 5.76], [1.67, 4.22, 3.56], [7.39, 5.96, 7.9], [6.15, 3.36, 1.13], [0.45, 2.73, 9.66], [5.16, 10.11, 4.63], [0.93, 9.33, 6.91], [1.53, 2.8, 1.5], [7.27, 10.11, 6.07], [7.66, 7.34, 1.59]], "P": [[6.1, 1.77, 6.92], [0.51, 2.02, 3.27], [5.15, 9.53, 9.24], [1.72, 8.66, 2.21], [5.41, 5.93, 8.78], [9.47, 0.32, 6.31], [6.92, 0.4, 3.41], [2.22, 3.07, 8.03], [8.93, 3.05, 8.48], [4.19, 4.43, 5.34], [7.49, 5.58, 5.77], [0.13, 5.69, 3.0], [3.37, 1.47, 1.46], [5.61, 8.44, 6.02], [3.11, 0.38, 5.11], [0.32, 8.27, 8.89], [1.12, 7.46, 5.77], [5.65, 7.44, 2.45]]}}, "density": {"method": "The volume that VASP's r²SCAN gave after the learned potential's quench.", "known_error": "Against 31 measured amorphous metals it was 3% high on average, and its root-mean-square error in a change was 9%.", "g_per_cm3": 8.24}}